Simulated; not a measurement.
{"formula": "YbRu2Si2", "space_group": "I4/mmm", "property": "magnetic ground state among collinear orders", "method": {"name": "r²SCAN", "program": "dft", "known_error": "On compounds of Ce, Yb and the actinides in our tests, it told rightly whether a magnet has a net moment or is an antiferromagnet in 29 of 41, and gave moments to 30 of 43 that have no magnetic order."}, "notes": ["The moments are spins alone, and a site's is that within a sphere whose radius is about 0.4 of its atom's shortest bond.", "The values with spin–orbit coupling rest on a further run, with no atom moved and the spins started along c. All the others leave it out.", "r²SCAN binds trivalent Yb too weakly, by about 0.6 eV for each Yb atom beyond its usual error, and divalent YbCl₂ by 0.4, in our tests against measurement. It also puts Yb's filled 4f levels too high, which narrows the gap of a compound of divalent Yb or closes it."], "caution": "Some of these results are doubtful; see the notes after them.", "structure": {"cell": {"a": 4.167, "c": 9.524}, "sites": [["Yb", "2a", 0, 0, 0], ["Ru", "4d", 0, 0.5, 0.25], ["Si", "4e", 0, 0, 0.3664]], "relaxed_in": "r²SCAN", "starting_structure": "a calculated one from the Materials Project"}, "values": {"magnetic_order": "antiferromagnetic", "kind_of_order_is_decided_in_this_method": true, "net_moment_μB_per_formula_unit": 0.0, "site_moments_μB": {"Yb": [0.36, -0.36]}, "with_spin_orbit": {"sizes_of_spin_moments_μB": {"Yb": 0.24}}, "without_it_on_the_same_k_points": {"sizes_of_spin_moments_μB": {"Yb": 0.36}}, "list_of_orders": [{"order": "the ground state's order (spins opposed in half of the Yb–Yb pairs at 4.17 Å and half at 5.60 Å)", "energy_meV_per_magnetic_atom": -0.6}, {"order": "parallel spins", "energy_meV_per_magnetic_atom": 0}, {"order": "spins opposed in all of the Yb–Yb pairs at 4.17 Å and half at 5.60 Å", "energy_meV_per_magnetic_atom": 0.4}, {"order": "spins opposed in none of the Yb–Yb pairs at 4.17 Å and all at 5.60 Å", "energy_meV_per_magnetic_atom": 3.5}]}, "ground_state": {"method": "r²SCAN", "program": "dft", "energy_above_hull_meV_per_atom": 0}, "notes_on_the_results": {"notes": ["By their coarse meshes of k-points, the list's energies can be several meV off.", "Spins are opposed in half of the Yb–Yb pairs at 4.17 Å and in half at 5.60 Å. The spins form alternating (101) layers, 3.8 Å apart. DFT often gives a metal weak moments that the real one lacks, so this one's may not be real.", "This is the lowest state found from five collinear starts. The list's distances and energies, per Yb, are from rougher runs with fewer k-points, on the structure relaxed from parallel spins. With the full k-points, and relaxed only where that promised a gain, this state lies 7.5 meV per Yb below parallel spins. Relaxing this order promised next to no gain, so its structure is the one to which the parallel start relaxed. The list leaves out the state without moments, which lies at +8.0.", "Spin–orbit coupling takes the ground state's density of states at the Fermi level from 1.16 to 1.77 per eV per atom. So large a change may come from a sharp peak, and is then unreliable."]}}